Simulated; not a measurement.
{"formula": "CsAg5Te3", "space_group": "P4_2/mnm", "property": "relaxed structure and ground state", "method": {"name": "r²SCAN+D3", "program": "dft", "in_general": "The crystal is relaxed with density functional theory in a plane-wave PAW code, using r²SCAN+D3, with spin. That is r²SCAN, a meta-GGA functional, with the D3(BJ) correction for dispersion forces. DFT starts from a learned potential's guess (PET-MAD or PET-OMat) where that lies near the starting structure, and from the starting structure too where the guess goes far. A few collinear magnetic orders are tried wherever a moment survives, and the relaxation keeps the starting symmetry unless such an order lowers it. All this is at 0 K, for perfectly ordered crystals, without zero-point energy, spin–orbit coupling or a Hubbard U. D3 adds an attraction between pairs of atoms, whose strength goes by their elements and their numbers of neighbours. It is used with Becke–Johnson damping and without its three-body term. D4 has one, but its pair terms differ too, since they depend on charges and have other fitted numbers. In the binding between layers, chains or molecules, that difference outweighed the triples in about half of 38 crystals that we compared. For some elements the pairs' strength can change abruptly with the number of neighbours, which put steps of up to 75 meV per atom in the energies of their measured crystals as we scaled the cells. Such steps turned up with Cr, Mn, Fe, Co, Ni, Ge, Mo, Tc, Ru, Pd, In, Sn, W, Re, Tl and Pb, though seldom with some of them.", "caveats": ["Spin–orbit coupling, which is left out, may narrow or close this gap. In our tests on 257 tellurides, pooled over methods from PBE and r²SCAN to hybrids and G₀W₀, it took 0.2 eV off the gap in the median, and up to 0.6."]}, "structure": {"cell": {"a": 14.62, "c": 4.546}, "sites": [["Cs", "4f", 0.1112, 0.1112, 0], ["Ag", "4g", 0.1802, 0.8198, 0], ["Ag", "8i", 0.0143, 0.3972, 0], ["Ag", "8i", 0.211, 0.4151, 0], ["Te", "4f", 0.3998, 0.3998, 0], ["Te", "8i", 0.1766, 0.6147, 0]], "relaxed_in": "r²SCAN+D3", "starting_structure": "a measured one from the Crystallography Open Database", "before_relaxation": {"space_group": "P4_2/mnm", "cell": {"a": 14.672, "c": 4.601}, "sites": [["Cs", "4f", 0.1133, 0.1133, 0], ["Ag", "4g", 0.1762, 0.8238, 0], ["Ag", "8i", 0.0177, 0.3955, 0], ["Ag", "8i", 0.2142, 0.4184, 0], ["Te", "4f", 0.4003, 0.4003, 0], ["Te", "8i", 0.1721, 0.6154, 0]]}}, "values": {"volume_Å3_per_atom": 26.99, "density_g_per_cm3": 7.21, "formation_energy_eV_per_atom": -0.343, "band_gap_eV": 0.21, "least_direct_gap_eV": 0.21, "magnetic_order": "none"}, "measured": ["Measured at an unlisted temperature: a = 14.672 Å and c = 4.601 Å (Li et al., Journal of Alloys and Compounds, 1995; COD 1509919). The relaxed volume is 1.9% smaller. In the measured cell, the relaxed fractional coordinates put every atom within 0.09 Å of its measured place."], "notes_on_the_results": {"notes": ["Relaxed CsAg₅Te₃: space group P4_2/mnm, 36 atoms in the primitive cell, 26.99 Å³ per atom, 7.21 g/cm³", "Neighbours: Cs has 8 Te (4 at 3.84 and 4 at 3.85 Å) [CsTe₈ cube]. Ag1 has 4 Te (2 at 2.81 and 2 at 3.00 Å) and 4 Ag at 3.10 Å [AgTe₄ tetrahedron, angles 92 to 114°]. Ag2 has 3 Te (1 at 2.80 and 2 at 2.91 Å) and 8 Ag (1 at 2.89, 1 at 3.04 and 6 at 3.13 Å). Ag3 has 4 Te (1 at 2.77, 1 at 2.96 and 2 at 2.99 Å) and 5 Ag (1 at 2.89, 2 at 3.10 and 2 at 3.13 Å) [AgTe₄ tetrahedron, angles 99 to 116°]. Te1 has 4 Ag (2 at 2.77 and 2 at 2.81 Å) and 4 Cs at 3.84 Å [TeAg₄Cs₄ square antiprism]. Te2 has 7 Ag at 2.80 to 3.00 Å and 2 Cs at 3.85 Å.", "Formation energy: −0.343 eV per atom, from bcc Cs (space group Im-3m), fcc Ag (space group Fm-3m) and trigonal Te (space group P3_121).", "Magnetism: no moments survive from a start with parallel spins.", "Band gap (r²SCAN+D3): 0.21 eV, direct, at Γ. Spin–orbit coupling, which is left out, may narrow or close this gap. In our tests on 257 tellurides, pooled over methods from PBE and r²SCAN to hybrids and G₀W₀, it took 0.2 eV off the gap in the median, and up to 0.6."]}, "run_times": {"this_calculation": ["The learned potential PET-MAD, first guess at the structure, which DFT may not use (36 atoms): 12 s on 4 vCPUs (AMD EPYC).", "r²SCAN+D3 single point, 3 runs (36 atoms, 12 k-points): from 41 s (light settings) to 86 s (spin-polarised) on 4 vCPUs (AMD EPYC), summing to 3.2 min.", "r²SCAN+D3 single point, 2 runs (36 atoms): 27 s (40 k-points) and 30 s (48 k-points) on 16 vCPUs.", "r²SCAN+D3 relaxation (36 atoms, 20 k-points, 5 steps): 36 s on 16 vCPUs (AMD EPYC).", "r²SCAN+D3 single point with band energies, 2 runs (36 atoms, 32 k-points): 36 s (bands at 3 k-points) and 39 s (bands at 33 k-points) on 16 vCPUs (AMD EPYC).", "s-dftd3, D3 dispersion energies at several volumes (36 atoms): 2 s on 4 vCPUs (AMD EPYC).", "Together these used 58 vCPU-minutes."]}}